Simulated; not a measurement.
{"formula": "K3Pa2NpN6", "space_group": "C2/m", "property": "effective masses", "method": {"name": "r²SCAN without spin–orbit coupling or phonons, as the bare bands' conductivity masses, averaged over each edge's carriers at 300 K", "program": "The DFT code and BoltzTraP2 26.3.1"}, "notes": ["A carrier's mass is the harmonic mean over directions.", "The distance to the next band is the least at one k-point, among the states within 0.1 eV of the edge.", "The masses are averaged over magnetic domains.", "The moments are held in their order, which a real crystal may have lost at 300 K. Another order, even of nearly the same energy, can halve or double a heavy mass.", "Values are capped at 50 mₑ. A heavier mass is only rough, and the interpolation's noise can make it far too light.", "In reality an actinide's 5f bands are much changed by spin–orbit coupling and by correlation, which are left out, so the figures for any edge that is made of them are only a rough guide.", "The remaining notes are on the crystal's structure and ground state.", "Few compounds of Pa have been made, so a missing competing phase is likelier than usual.", "A partly filled 5f shell has several states in r²SCAN, and a calculation can end in one that is up to 0.1 eV per atom above the lowest, with another gap and another ranking of the magnetic orders.", "The ground state's moments on neptunium are the spins alone, without the orbital moments that spin–orbit coupling brings. The real moments on neptunium, and their order, may be quite different, or they may vanish.", "r²SCAN puts the filled 5f levels of neptunium too high and the empty ones too low, so the real gap may be much wider than r²SCAN's.", "With spin–orbit coupling a gap in r²SCAN is usually too narrow, so it needn't be nearer the real one than the gap without.", "r²SCAN can choose the wrong magnetic order, or give one to a crystal that really has none."], "caution": "Some of these results are doubtful; see the notes after them.", "structure": {"cell": {"a": 6.245, "b": 10.654, "c": 6.729, "beta": 108.8}, "sites": [["K", "2a", 0, 0, 0], ["K", "4g", 0, 0.3356, 0], ["Pa", "4h", 0, 0.1652, 0.5], ["Np", "2d", 0, 0.5, 0.5], ["N", "4i", 0.2142, 0, 0.6643], ["N", "8j", 0.2147, 0.3373, 0.659]], "relaxed_in": "r²SCAN", "starting_structure": "a calculated one from the Alexandria database"}, "values": {"electron_mass_mₑ": 14, "electron_masses_by_direction_mₑ": {"along b": 6.5, "at 2° from a": 16, "at 2° from the normal to the ab plane": "over 50"}, "electron_density_of_states_mass_mₑ": 12, "effective_density_of_conduction_states_at_300_K_per_cm3": 1e+21, "distance_to_the_next_conduction_band_of_its_spin_eV": 0.05, "hole_mass_mₑ": "over 50", "hole_masses_by_direction_mₑ": {"at 6° from a": "over 50", "at 6° from the normal to the ab plane": "over 50", "along b": "over 50"}, "hole_density_of_states_mass_mₑ": 16, "effective_density_of_valence_states_at_300_K_per_cm3": 1.7e+21, "distance_to_the_next_valence_band_of_its_spin_eV": 0.29}, "ground_state": {"method": "r²SCAN", "program": "dft", "energy_above_hull_meV_per_atom": 27, "magnetic_order": "antiferromagnetic"}, "notes_on_the_results": {"notes": ["Electrons: 6.53 mₑ along b, 15.9 at 2° from a and 170 at 2° from the normal to the ab plane, with a harmonic mean of 13.5. Their density-of-states mass, with all bands and valleys, is 11.9 mₑ. At the edge's own wavevector, the next band of its spin lies 0.10 eV higher. Among the states within 0.1 eV of the edge, that vertical distance falls to about 0.05 eV.", "Holes: 51 mₑ at 6° from a, 120 at 6° from the normal to the ab plane and 280 along b, with a harmonic mean of 95. Their density-of-states mass, with all bands and valleys, is 16.3 mₑ. At the edge's own wavevector, the next band of its spin lies 0.32 eV lower. Among the states within 0.1 eV of the edge, that vertical distance falls to about 0.29 eV.", "The gap of these bands, 1.04 eV, is well under HSE06's, 2.66, so their edges may be other states than the real ones, or have other shapes.", "The magnetic cell is twice as large as the crystal's primitive cell. That folds the bands, so the next band can be the same one, brought from another wavevector."], "on_the_method": {"known_error": "We have no test on magnets or on bands as narrow as its electrons' and holes', whose masses depend strongly on the functional, and whose real carriers often hop as small polarons."}}, "run_times": {"this_property": ["r²SCAN single point with band energies, 5 runs (24 atoms, 90 k-points, spin-polarised): from 51 s (bands at 1 k-point) to 7.1 min (bands at 320 k-points) on 16 vCPUs, summing to 21 min.", "BoltzTraP2, band interpolation and Boltzmann transport (24 atoms, 14 bands, 182 irreducible k-points): 5 s on 4 vCPUs (AMD EPYC).", "Together these used 5.7 vCPU-hours."]}}